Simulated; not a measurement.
{"formula": "Y4RhS3", "space_group": "Cmmm", "property": "relaxed structure and formation energy", "method": {"name": "r²SCAN", "program": "dft", "known_error": "On compounds other than oxides and halides in our tests, it missed measured formation enthalpies by 0.06 eV per atom and volumes by 1.6% on average. Its competing phases and elements may have used any of our builds. Put on one zero, their energies agreed within 0.13 meV per atom in nine of ten, but about one magnetic run in fifty ended in another state."}, "notes": ["A learned potential took the relaxation's first steps, and DFT finished it. No distortion of lower symmetry was looked for, except any that an order of spins or orbitals brings, so the crystal may be unstable against one.", "The hull is built from a list of measured and predicted phases of these elements, in the same method. Most of those were relaxed by a learned potential and then loosely by DFT, which in a few left the potential's cell as it was.", "In our tests the cohesive energies of 22 transition metals missed by 0.4 eV per atom on average, and a compound carries its elements' errors in proportion.", "The states at the Fermi level are averaged over about 0.1 eV.", "A label such as Y1 counts that element's sites, in the structure's order.", "The formation energy is relative to hcp Y (ferromagnetic in r²SCAN, unlike the real metal; the moments lower that metal by about 40 meV per Y atom), fcc Rh and orthorhombic S₈.", "Our list of phases has no other structure of this formula, so none was compared."], "values": {"formation_energy_eV_per_atom": -1.872, "energy_above_hull_meV_per_atom": 44, "cohesive_energy_eV_per_atom": 5.72, "band_gap_eV": 0.0, "states_at_fermi_level_per_eV_per_atom": 0.61, "unenhanced_sommerfeld_coefficient_mJ_per_K2_per_mol_of_atoms": 1.45, "density_g_per_cm3": 5.24, "volume_Å3_per_atom": 21.99, "magnetic_order": "none", "dimensions_of_bonding": 3, "is_polar": false, "nearest_neighbours_Å": {"Y–Rh": 2.74, "Y–S": 2.8}, "neighbours": {"Y1": "2 Rh at 2.74 Å and 4 S (2 at 2.82 and 2 at 2.86 Å)", "Y2": "1 Rh at 2.78 Å and 5 S (4 at 2.80 and 1 at 2.85 Å)", "Rh": "6 Y (4 at 2.74 and 2 at 2.78 Å) [octahedron]", "S1": "6 Y (2 at 2.85 and 4 at 2.86 Å)", "S2": "6 Y (4 at 2.80 and 2 at 2.82 Å)"}, "shortest_distances_of_other_pairs_Å": {"Y–Y": 3.83, "Rh–Rh": 3.91}, "lowest_mixture_of_other_formulas": [{"formula": "YS", "space_group": "Fm-3m", "share_of_atoms": 0.75, "formation_energy_eV_per_atom": -2.264, "structure_is_from": "the Materials Project"}, {"formula": "YRh", "space_group": "Pm-3m", "share_of_atoms": 0.25, "formation_energy_eV_per_atom": -0.874, "structure_is_from": "the Materials Project"}], "energy_above_that_mixture_meV_per_atom": 44}, "structure": {"cell": {"a": 7.996, "b": 11.259, "c": 3.907}, "sites": [["Y", "4g", 0.2605, 0, 0], ["Y", "4j", 0, 0.2535, 0.5], ["Rh", "2c", 0.5, 0, 0.5], ["S", "2d", 0, 0, 0.5], ["S", "4e", 0.25, 0.25, 0]], "relaxed_in": "r²SCAN", "before_relaxation": {"source": "a calculated one from the Alexandria database", "space_group": "Cmmm", "cell": {"a": 8.05, "b": 11.253, "c": 3.911}, "sites": [["Y", "4g", 0.2562, 0, 0], ["Y", "4j", 0, 0.2527, 0.5], ["Rh", "2c", 0.5, 0, 0.5], ["S", "2d", 0, 0, 0.5], ["S", "4e", 0.25, 0.25, 0]]}}, "notes_on_the_results": {"notes": ["Through its 4 S, Y1 shares edges with 5 Y, and corners with 10 Y (Y–S–Y 86 to 180°). Through its 5 S, Y2 shares edges with 8 Y, and corners with 9 Y (Y–S–Y 88 to 180°). That count leaves out Rh.", "No lower state came from starting with parallel or opposed spins. The relaxation ended with a net 0.17 μB in its cell of 8 atoms, which counts as only a trace, so the final run had no spin."]}, "run_times": {"relaxation_and_ground_state": ["The learned potential PET-MAD, first guess at the structure, which DFT may not use (8 atoms): 14 s on 4 vCPUs (AMD EPYC).", "r²SCAN single point, 9 runs (8 atoms): from 9 s (225 k-points, light settings) to 16 s (225 k-points, spin-polarised, light settings) on 4 vCPUs (AMD EPYC), summing to 1.9 min.", "r²SCAN single point, 4 runs (spin-polarised, light settings): from 11 s (8 atoms, 225 k-points) to 20 s (16 atoms, 112 k-points) on 16 vCPUs (AMD EPYC), summing to 56 s.", "r²SCAN relaxation, 3 runs (8 atoms): from 7 s (528 k-points, 4 steps) to 19 s (240 k-points, spin-polarised, 6 steps) on 16 vCPUs (AMD EPYC), summing to 45 s.", "r²SCAN single point with band energies (8 atoms, 250 k-points, bands at 198 k-points): 8 s on 16 vCPUs (AMD EPYC).", "Together these used 38 vCPU-minutes."]}}